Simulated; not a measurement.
{"material": "NiAl(110) on MoSi₂(001) (molybdenum disilicide structure)", "family": "metal films on silicides and a germanide", "design": {"metal": "NiAl(110)", "substrate": "MoSi2(001)"}, "interface": "NiAl(110) on MoSi₂(001) (molybdenum disilicide structure)", "metal_structure": "caesium chloride", "model": "A clean film on a clean face, at 0 K. It is strained to a common cell with at least six of its atoms to a layer, and never to a smaller one or a multiple of that, even where the two lattices match, so it usually meets the face at many different sites. The work of adhesion is the work to part them, or twice the metal's surface energy if that is less. The contact angle follows from it by the Young–Dupré equation.", "method": "r²SCAN+rVV10 with PAW at 450 eV, in the DFT code. The learned potential PET-MAD searched for the face's reconstruction and the film's placing, and DFT relaxed the lowest that it found, with the ceramic's lower half held and the film's outer layers rigid. There is no dipole correction. Each material's crystal and surface energy, and an insulator's band edges, were calculated once beforehand, and aren't among this design's timed runs.", "check_against_measurements": {"summary": "No measurement of wetting was found for these crystals, so the values are unchecked. On insulating oxides and halides, the same method's changes were 0.73 J/m² off, against 0.84 for predicting none.", "properties": {}}, "known_limit": "The work to part is the strained film's, while the metal's surface energy is the unstrained one. The contact angle, the cap on the work of adhesion and any interface energy therefore mix the two, and may be biased where the strain changes the film's area by over 5%, as it does in this cell. The size of that bias wasn't calculated.", "warnings": ["The film is perfectly ordered, and none of its elements is let gather at a face. Its contact angle is only formal."], "work_of_adhesion_J_per_m2": 3.07, "work_to_part_J_per_m2": 3.07, "work_to_part_before_sides_relax_J_per_m2": 3.68, "work_to_part_by_PET_MAD_J_per_m2": 2.25, "contact_angle_degrees": 58, "metal_surface_energy_J_per_m2": 2.0, "ceramic_surface_energy_mean_of_both_faces_J_per_m2": 2.74, "first_layer_above_highest_ceramic_atom_angstrom": 1.79, "first_layer_to_nearest_ceramic_atom": {"Al–Si": {"least_angstrom": 2.38, "mean_angstrom": 2.48}, "Al–Mo": {"least_angstrom": 3.08, "mean_angstrom": 3.37}, "Ni–Si": {"least_angstrom": 2.2, "mean_angstrom": 2.28}, "Ni–Mo": {"least_angstrom": 3.0, "mean_angstrom": 3.28}}, "in_the_top_angstrom_of_a_cell_of_the_bare_face": "1 Si", "area_angstrom2": 61.3, "film_principal_strains": [0.0614, 0.0007], "angle_as_laid_between_film_shortest_in_plane_bond_and_face_shortest_repeat_degrees": 7.1, "k_mesh": [4, 3, 1], "crystals": ["MoSi₂ is indexed in I4/mmm, with a = 3.197 Å, c = 7.811 Å, as DFT relaxed it. It started from the Crystallography Open Database's entry 1010282, which PET-MAD relaxed first.", "NiAl is indexed in Pm-3m, with a = 2.857 Å, as DFT relaxed it. It started from the Crystallography Open Database's entry 9008802, which PET-MAD relaxed first."], "structure_relaxed_by_PET_MAD": {"cell_angstrom": [[3.197, 6.393, 0.0], [-6.393, 6.393, 0.0], [0.0, 0.0, 29.245]], "elements": ["Si", "Si", "Si", "Si", "Si", "Si", "Mo", "Mo", "Mo", "Mo", "Mo", "Mo", "Si", "Si", "Si", "Si", "Si", "Si", "Si", "Si", "Si", "Si", "Si", "Si", "Mo", "Mo", "Mo", "Mo", "Mo", "Mo", "Si", "Si", "Si", "Si", "Si", "Si", "Si", "Si", "Si", "Si", "Si", "Si", "Mo", "Mo", "Mo", "Mo", "Mo", "Mo", "Si", "Si", "Si", "Si", "Si", "Si", "Al", "Al", "Al", "Al", "Al", "Ni", "Ni", "Ni", "Ni", "Ni", "Al", "Al", "Al", "Al", "Al", "Ni", "Ni", "Ni", "Ni", "Ni", "Al", "Al", "Al", "Al", "Al", "Ni", "Ni", "Ni", "Ni", "Ni", "Al", "Al", "Al", "Al", "Al", "Ni", "Ni", "Ni", "Ni", "Ni"], "positions_angstrom": [[-1.598, 4.795, 5.5], [-1.598, 7.992, 5.5], [-4.795, 4.795, 5.5], [-4.795, 7.992, 5.5], [1.598, 4.795, 5.5], [-1.598, 1.599, 5.5], [-3.197, 3.197, 6.724], [-3.197, 6.394, 6.724], [-3.197, 9.59, 6.724], [0.0, 0.0, 6.724], [0.0, 3.197, 6.724], [0.0, 6.394, 6.724], [-1.598, 4.795, 8.0], [-1.598, 7.992, 8.0], [-4.795, 4.795, 8.0], [-4.795, 7.992, 8.0], [1.599, 4.795, 8.0], [-1.598, 1.599, 8.0], [-3.196, 3.197, 9.302], [-3.196, 6.394, 9.302], [-3.196, 9.59, 9.302], [-6.393, 6.394, 9.302], [0.0, 3.197, 9.302], [0.0, 6.394, 9.302], [-1.598, 4.795, 10.603], [-1.598, 7.992, 10.603], [-4.795, 4.795, 10.603], [-4.795, 7.992, 10.603], [1.598, 4.795, 10.603], [-1.598, 1.598, 10.603], [-3.188, 3.2, 11.894], [-3.2, 6.396, 11.904], [-3.205, 9.585, 11.896], [-6.388, 6.391, 11.877], [-0.001, 3.198, 11.88], [-0.006, 6.399, 11.891], [-1.605, 4.824, 13.218], [-1.614, 7.999, 13.207], [-4.782, 4.772, 13.181], [-4.795, 7.982, 13.217], [1.592, 4.786, 13.168], [-1.59, 1.603, 13.169], [-3.159, 3.191, 14.48], [-3.211, 6.408, 14.525], [-3.237, 9.587, 14.501], [-6.392, 6.354, 14.419], [0.004, 3.206, 14.431], [-0.007, 6.424, 14.48], [-1.512, 4.776, 15.795], [-1.541, 8.104, 15.727], [-4.797, 4.735, 15.665], [-5.017, 7.926, 15.824], [1.504, 4.834, 15.695], [-1.426, 1.526, 15.676], [-1.432, 6.782, 17.842], [-3.416, 10.771, 17.718], [-5.497, 14.73, 17.892], [-0.822, 12.25, 17.735], [-6.153, 9.608, 17.551], [-1.884, 4.416, 17.968], [-3.268, 8.209, 17.206], [-5.649, 12.092, 17.698], [-1.154, 9.723, 17.473], [-3.293, 13.405, 17.49], [-6.911, 11.43, 19.788], [-2.481, 8.892, 19.628], [-4.382, 12.745, 19.712], [-0.008, 10.162, 19.782], [-5.052, 7.666, 19.612], [-2.838, 6.357, 19.757], [-4.726, 10.158, 19.683], [-0.231, 7.529, 19.798], [-2.186, 11.523, 19.687], [-4.028, 15.323, 19.691], [-1.528, 6.976, 21.724], [-3.446, 10.812, 21.724], [-5.364, 14.648, 21.724], [-0.889, 12.091, 21.724], [-6.003, 9.534, 21.724], [-1.848, 4.419, 21.724], [-3.766, 8.255, 21.724], [-5.684, 12.091, 21.724], [-1.208, 9.534, 21.724], [-3.126, 13.37, 21.724], [-6.962, 11.452, 23.744], [-2.487, 8.894, 23.744], [-4.405, 12.73, 23.744], [0.07, 10.173, 23.744], [-5.044, 7.616, 23.744], [-2.807, 6.337, 23.744], [-4.725, 10.173, 23.744], [-0.249, 7.616, 23.744], [-2.167, 11.452, 23.744], [-4.085, 15.288, 23.744]]}, "structure_relaxed_by_DFT": {"cell_angstrom": [[3.197, 6.393, 0.0], [-6.393, 6.393, 0.0], [0.0, 0.0, 29.245]], "elements": ["Si", "Si", "Si", "Si", "Si", "Si", "Mo", "Mo", "Mo", "Mo", "Mo", "Mo", "Si", "Si", "Si", "Si", "Si", "Si", "Si", "Si", "Si", "Si", "Si", "Si", "Mo", "Mo", "Mo", "Mo", "Mo", "Mo", "Si", "Si", "Si", "Si", "Si", "Si", "Si", "Si", "Si", "Si", "Si", "Si", "Mo", "Mo", "Mo", "Mo", "Mo", "Mo", "Si", "Si", "Si", "Si", "Si", "Si", "Al", "Al", "Al", "Al", "Al", "Ni", "Ni", "Ni", "Ni", "Ni", "Al", "Al", "Al", "Al", "Al", "Ni", "Ni", "Ni", "Ni", "Ni", "Al", "Al", "Al", "Al", "Al", "Ni", "Ni", "Ni", "Ni", "Ni", "Al", "Al", "Al", "Al", "Al", "Ni", "Ni", "Ni", "Ni", "Ni"], "positions_angstrom": [[-1.598, 4.795, 5.5], [-1.598, 7.992, 5.5], [-4.795, 4.795, 5.5], [-4.795, 7.992, 5.5], [1.598, 4.795, 5.5], [-1.598, 1.599, 5.5], [-3.197, 3.197, 6.724], [-3.197, 6.394, 6.724], [-3.197, 9.59, 6.724], [0.0, 0.0, 6.724], [0.0, 3.197, 6.724], [0.0, 6.394, 6.724], [-1.598, 4.795, 8.0], [-1.598, 7.992, 8.0], [-4.795, 4.795, 8.0], [-4.795, 7.992, 8.0], [1.599, 4.795, 8.0], [-1.598, 1.599, 8.0], [-3.196, 3.197, 9.302], [-3.196, 6.394, 9.302], [-3.196, 9.59, 9.302], [-6.393, 6.394, 9.302], [0.0, 3.197, 9.302], [0.0, 6.394, 9.302], [-1.598, 4.795, 10.603], [-1.598, 7.992, 10.603], [-4.795, 4.795, 10.603], [-4.795, 7.992, 10.603], [1.598, 4.795, 10.603], [-1.598, 1.598, 10.603], [-3.19, 3.194, 11.904], [-3.197, 6.397, 11.912], [-3.199, 9.592, 11.904], [-6.385, 6.396, 11.885], [-0.0, 3.196, 11.883], [-0.004, 6.394, 11.9], [-1.607, 4.822, 13.233], [-1.601, 7.998, 13.236], [-4.772, 4.775, 13.211], [-4.781, 7.986, 13.229], [1.597, 4.794, 13.19], [-1.599, 1.602, 13.192], [-3.157, 3.177, 14.53], [-3.198, 6.413, 14.556], [-3.231, 9.601, 14.552], [-6.382, 6.377, 14.457], [0.008, 3.202, 14.443], [-0.008, 6.413, 14.523], [-1.497, 4.762, 15.803], [-1.546, 8.105, 15.744], [-4.782, 4.762, 15.668], [-5.014, 7.945, 15.828], [1.491, 4.819, 15.688], [-1.42, 1.531, 15.692], [-1.439, 6.759, 17.775], [-3.413, 10.78, 17.654], [-5.538, 14.747, 17.84], [-0.844, 12.271, 17.686], [-6.167, 9.618, 17.512], [-1.916, 4.406, 17.935], [-3.302, 8.227, 17.215], [-5.663, 12.097, 17.648], [-1.175, 9.738, 17.466], [-3.263, 13.439, 17.485], [-6.919, 11.421, 19.72], [-2.481, 8.897, 19.572], [-4.377, 12.746, 19.644], [-0.021, 10.153, 19.727], [-5.051, 7.681, 19.555], [-2.839, 6.364, 19.689], [-4.734, 10.193, 19.619], [-0.219, 7.486, 19.733], [-2.186, 11.518, 19.615], [-4.043, 15.321, 19.632], [-1.526, 6.969, 21.65], [-3.444, 10.805, 21.65], [-5.362, 14.641, 21.65], [-0.887, 12.084, 21.65], [-6.002, 9.527, 21.65], [-1.846, 4.412, 21.65], [-3.764, 8.248, 21.65], [-5.682, 12.084, 21.65], [-1.206, 9.527, 21.65], [-3.125, 13.363, 21.65], [-6.961, 11.445, 23.67], [-2.485, 8.887, 23.67], [-4.403, 12.723, 23.67], [0.072, 10.166, 23.67], [-5.043, 7.608, 23.67], [-2.805, 6.33, 23.67], [-4.723, 10.166, 23.67], [-0.248, 7.609, 23.67], [-2.166, 11.445, 23.67], [-4.084, 15.281, 23.67]]}, "run_times": ["search of a film's placings with PET-MAD (94 atoms): 71 s on 16 vCPUs (AMD EPYC).", "r²SCAN+rVV10 relaxation of a slab, 5 runs (40 to 94 atoms): 43 to 194 s each on 16 vCPUs (AMD EPYC, Intel Xeon)."]}